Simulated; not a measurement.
{"formula": "Ra2H2S", "space_group": "P-3m1", "property": "relaxed structure and formation energy", "method": {"name": "r²SCAN+rVV10", "program": "dft", "known_error": "On compounds with a large volume per atom in our tests, it missed measured formation enthalpies by 0.06 eV per atom and volumes by 1.7% on average."}, "notes": ["A learned potential took the relaxation's first steps, and DFT finished it. No distortion of lower symmetry was looked for, except any that an order of spins or orbitals brings, so the crystal may be unstable against one.", "The values with spin–orbit coupling rest on a further run, with no atom moved. All the others leave it out.", "The hull is built from a list of measured and predicted phases of these elements, in the same method. Most of those were relaxed by a learned potential and then loosely by DFT, which in a few left the potential's cell as it was.", "The formation energy leaves out zero-point energy, which matters with so much hydrogen.", "The formation energy is relative to bcc Ra, H₂ molecules and orthorhombic S₈.", "Our list of phases has no other structure of this formula, so none was compared.", "Nearly all the compounds of Ra from which the hull is built are copies of like elements' compounds, so a missing competing phase is likelier than usual.", "Radium has no stable isotope, so this crystal is radioactive.", "The gap in r²SCAN+rVV10 is typically 20 to 30% too narrow, by our tests."], "values": {"formation_energy_eV_per_atom": -1.223, "energy_above_hull_meV_per_atom": 28, "cohesive_energy_eV_per_atom": 3.44, "band_gap_eV": 2.56, "gap_is_direct": false, "least_direct_gap_eV": 2.58, "density_g_per_cm3": 5.75, "volume_Å3_per_atom": 28.06, "magnetic_order": "none", "formation_energy_with_spin_orbit_eV_per_atom": -1.224, "band_gap_with_spin_orbit_eV": 2.51, "least_direct_gap_with_spin_orbit_eV": 2.51, "dimensions_of_bonding": 3, "is_polar": false, "nearest_neighbours_Å": {"Ra–H": 2.8, "Ra–S": 3.28}, "neighbours": {"Ra": "4 H (1 at 2.80 and 3 at 2.84 Å) and 3 S at 3.28 Å", "H": "4 Ra (1 at 2.80 and 3 at 2.84 Å)", "S": "6 Ra at 3.28 Å"}, "lowest_mixture_of_other_formulas": [{"formula": "RaH2", "space_group": "Pnma", "share_of_atoms": 0.6, "formation_energy_eV_per_atom": -0.56, "structure_is_by_analogy": true}, {"formula": "RaS", "space_group": "Fm-3m", "share_of_atoms": 0.4, "formation_energy_eV_per_atom": -2.289, "structure_is_by_analogy": true}], "energy_above_that_mixture_meV_per_atom": 28}, "structure": {"cell": {"a": 4.632, "c": 7.55}, "sites": [["Ra", "2d", "1/3", "2/3", 0.2505], ["H", "2d", "1/3", "2/3", 0.622], ["S", "1a", 0, 0, 0]], "relaxed_in": "r²SCAN+rVV10", "before_relaxation": {"source": "a guess, made by putting other elements into another crystal's structure, with its cell estimated from like compounds, by learned potentials and a fit to DFT's volumes", "space_group": "P-3m1", "cell": {"a": 4.651, "c": 7.615}, "sites": [["Ra", "2d", "1/3", "2/3", 0.2545], ["H", "2d", "1/3", "2/3", 0.6184], ["S", "1a", 0, 0, 0]]}}, "notes_on_the_results": {"notes": ["Through its 4 H and 3 S, Ra shares edges with 12 Ra, and corners with 3 Ra.", "The relaxed crystal is itself among the listed phases, one built by analogy with a form of Ba₂H₂S.", "No moments survive from a start with parallel spins.", "The band gap is indirect, from Γ to M. The least direct gap lies at M."]}, "run_times": {"relaxation_and_ground_state": ["The learned potential PET-MAD, first guess at the structure, which DFT may not use (5 atoms): 14 s on 4 vCPUs (Intel Xeon).", "r²SCAN+rVV10 single point, 3 runs (5 atoms): from 8 s (75 k-points) to 17 s (75 k-points, spin-polarised) on 4 vCPUs (Intel Xeon), summing to 35 s.", "r²SCAN+rVV10 relaxation (5 atoms, 75 k-points, 5 steps): 29 s on 4 vCPUs (Intel Xeon).", "r²SCAN+rVV10 single point with band energies, 2 runs (5 atoms, 75 k-points): 10 s (bands at 34 k-points) and 11 s (bands at 68 k-points) on 4 vCPUs (Intel Xeon).", "r²SCAN+rVV10+SOC single point with band energies (5 atoms, 75 k-points, bands at 8 k-points): 28 s on 4 vCPUs (Intel Xeon).", "Together these used 8.5 vCPU-minutes."]}}